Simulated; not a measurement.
{"formula": "Y2Pt9In", "space_group": "P4/mmm", "property": "Bader charges", "method": {"name": "r²SCAN, with Bader's analysis of the density", "program": "our DFT code", "known_error": "In our tests on over 100 crystals, our DFT code's and VASP's mean charges of an element differed by 0.01 e in the median, and by about 0.3 e at most, in perchlorates, where our DFT code's match a calculation with all the electrons."}, "notes": ["Sites are numbered by element in the order of the structure's list, and are given only where an element's atoms differ by 0.05 e or more.", "A Bader charge is not an oxidation state: in a salt it's usually smaller, and in an alloy it also counts how the atoms share the space.", "Our own script averages the atoms' charges, and gives any maximum of the density on a bond between two like atoms of a non-metal or metalloid to those atoms.", "Electrons between the atoms, as in an electride, count as an atom's unless the density has a maximum there.", "The values leave out spin–orbit coupling."], "structure": {"cell": {"a": 4.076, "c": 12.174}, "sites": [["Y", "2g", 0, 0, 0.3311], ["Pt", "1c", 0.5, 0.5, 0], ["Pt", "2e", 0, 0.5, 0.5], ["Pt", "2h", 0.5, 0.5, 0.33], ["Pt", "4i", 0, 0.5, 0.1614], ["In", "1a", 0, 0, 0]], "relaxed_in": "r²SCAN", "starting_structure": "a calculated one from the Alexandria database"}, "values": {"mean_charges_e": {"Y": 1.8, "Pt": -0.53, "In": 1.13}, "charges_of_unlike_sites_e": {"Pt1": -0.37, "Pt2": -0.6, "Pt3": -0.6, "Pt4": -0.49}, "mean_basin_volumes_Å3": {"Y": 12.1, "Pt": 18.4, "In": 12.9}}, "ground_state": {"method": "r²SCAN", "program": "our DFT code", "energy_above_hull_meV_per_atom": 4, "magnetic_order": "none"}, "run_times": {"this_property": ["Our DFT code, r²SCAN single point with Bader charges (12 atoms, 432 k-points): 27 s on 4 vCPUs (AMD EPYC)."]}}